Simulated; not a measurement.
{"formula": "Ba2IrSi", "space_group": "P-3m1", "property": "electric field gradients and quadrupole couplings", "method": {"name": "r²SCAN", "program": "dft", "known_error": "These runs use's own PAW data, which differ from the ground state's."}, "notes": ["The gradients are for atoms at rest. Vzz is the tensor's principal value of largest size. A coupling is the size of eQVzz/h, for the isotope's tabulated quadrupole moment Q (Stone, IAEA, INDC(NDS)-0833, 2021).", "Spin–orbit coupling is left out, which can move the gradients at and beside Ir. In our tests it moved some heavy elements' by next to nothing, and Bi's in Bi₂Se₃ by over half."], "caution": "Some of these results are doubtful; see the notes after them.", "structure": {"cell": {"a": 5.556, "c": 4.625}, "sites": [["Ba", "2d", "1/3", "2/3", 0.2252], ["Ir", "1a", 0, 0, 0], ["Si", "1b", 0, 0, 0.5]], "relaxed_in": "r²SCAN", "starting_structure": "a calculated one from the Alexandria database"}, "values": {"sites": {"Ba": {"Vzz_1e21_V_per_m2": 16.0, "asymmetry": 0.0, "isotope": "137Ba", "quadrupole_coupling_size_MHz": 91.3, "highest_NQR_line_MHz": 45.7}, "Ir": {"Vzz_1e21_V_per_m2": -28.0, "asymmetry": 0.0, "Vzz_axis": "along c (towards a neighbouring Si)", "isotope": "191Ir", "quadrupole_coupling_size_MHz": 552, "highest_NQR_line_MHz": 276}, "Si": {"Vzz_1e21_V_per_m2": -7.51, "asymmetry": 0.0}}}, "ground_state": {"method": "r²SCAN", "program": "dft", "energy_above_hull_meV_per_atom": null, "magnetic_order": "none"}, "notes_on_the_results": {"notes": ["By Löwdin's projections in the DFT code, Ir's d orbitals hold 8.18 electrons, and dxy + dx²−y² − (dxz + dyz)/2 − dz² is +0.35, with z along the axis of Vzz. These counts move charge from anions to cations, so they compare only between sites with like neighbours, and to about 0.03 electron. A positive imbalance makes Vzz more positive, but uneven p orbitals, which aren't counted, often outweigh it.", "The gradient at Ir is less sure than the known error says.", "At Ba and Si, a coarser mesh of k-points may change the gradient by up to a quarter, or by 0.04 × 10²¹ V/m² where it is small.", "The remaining notes are on the crystal's structure and ground state.", "We don't give the energy above the hull, which is in doubt."]}, "run_times": {"this_property": ["r²SCAN single point with electric field gradients (4 atoms, 9,600 k-points): 85 s on 4 vCPUs (Intel Xeon).", "r²SCAN single point with electric field gradients on a coarser k-mesh as a check (4 atoms, 3,888 k-points): 60 s on 4 vCPUs (Intel Xeon).", "r²SCAN single point (4 atoms, 2,058 k-points): 35 s on 4 vCPUs (Intel Xeon).", "Together these used 12 vCPU-minutes."]}}